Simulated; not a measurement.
{"formula": "PdAu2F6", "space_group": "P-1", "property": "large polarons", "method": {"name": "r²SCAN+rVV10, by Fröhlich's model and Feynman's solution of it, from the band masses, the Born charges and the vibrations at Γ, with the response to a field in r²SCAN", "program": "dft", "known_error": "In our tests on six simple semiconductors and halides, the electrons' coupling lay within 20% of the value that follows from measurements in five (listed by Devreese, arXiv:cond-mat/0004497) and was half of it in CuCl (whose measured phonon we took from memory), and holes, edges of d or f bands and compounds of Pb, Bi or Po weren't tested."}, "notes": ["Spin–orbit coupling is left out. Where an edge is made of the levels of Au, other than s levels, it can change that carrier's mass severalfold, and the other values change with the mass.", "Masses are in electron masses, at the polar phonons' energy from each band edge, and α is the Fröhlich coupling. The model leaves out short-range forces, which can trap a carrier whatever its α.", "Here k is in the reciprocal vectors of the cell that is given."], "caution": "Some of these results are doubtful; see the notes after them.", "values": {"electron_frohlich_coupling": 1.18, "electron_polaron_binding_meV": 52, "electron_polaron_mass_m_e": 2.2, "hole_frohlich_coupling": 1.7, "hole_polaron_binding_meV": 75, "hole_polaron_mass_m_e": 8.1, "mean_longitudinal_polar_phonon_meV": 44}, "structure": {"cell": {"a": 4.407, "b": 4.638, "c": 6.352, "alpha": 75.46, "beta": 91.36, "gamma": 90.79}, "sites": [["Pd", "1a", 0, 0, 0], ["Au", "2i", 0.4215, 0.5895, 0.6621], ["F", "2i", 0.0682, 0.3106, 0.7228], ["F", "2i", 0.2401, 0.139, 0.379], ["F", "2i", 0.3252, 0.7474, 0.9416]], "relaxed_in": "r²SCAN+rVV10", "starting_structure": "a calculated one from the Alexandria database"}, "ground_state": {"method": "r²SCAN+rVV10", "program": "dft", "energy_above_hull_meV_per_atom": null, "magnetic_order": "none"}, "notes_on_the_results": {"notes": ["ε∞ is 6.33 and ε₀ is 8.34, and 1/ε∞ − 1/ε₀, as a mean over directions, is 0.0403. The longitudinal polar modes that screen most lie between 20 and 75 meV. One mean stands for them only roughly.", "Electrons, at a point near k = (0.18, 0.05, −0.36): the conductivity mass is 1.7, and α uses ⟨√m⟩² = 2.2. Summed over the polar modes, α is 1.18, and with a mean phonon of 44 meV the length √(ħ/2mω) is 6.3 Å. The polaron is bound by 52.3 meV, and its mass is 2.2. With the band's anisotropy, the coupling adds to the polaron's mass, to first order, as α = 1.47 would in a round band. By direction and band, the masses run from about 0.72 to 9.7 or more, so one mass stands for them only roughly.", "Holes, at Γ: the conductivity mass is 5.7, and α uses ⟨√m⟩² = 5.0. Summed over the polar modes, α is 1.70, and with a mean phonon of 43 meV the length √(ħ/2mω) is 4.2 Å. The polaron is bound by 75.4 meV, and its mass is 8.1. By direction and band, the masses run from about 2.6 to 10 or more, so one mass stands for them only roughly. So heavy a carrier, with so short a length, may really be a small polaron, which this model doesn't describe. Another valley at the zone-boundary point k = (0.5, −0.5, 0), 0.07 eV further from the gap, is left out.", "Each band within 0.12 eV of an edge is calculated out to 0.4 Å⁻¹ from it, and interpolated smoothly between the calculated directions. The conductivity mass is from the carriers' mean squared speed in those bands, by Boltzmann's weights. Their kT is set to two fifths of the phonons' energy, so that a parabolic band's current would be carried at that energy.", "For the coupling and the range of masses, a band is taken as a parabola in each direction, which understates α and the polaron's mass where it flattens further out. Where it doesn't reach the phonons' energy, the parabola is fitted where it comes nearest to that, and is rough. In the coupling, a split-off band counts by its Boltzmann factor at 300 K, or is left out if it's over 0.04 eV away and flat in some direction. A polaron's mass is the conductivity mass times the factor that Feynman's whole solution gives for the ellipsoid that best fits its band.", "With so narrow a calculated gap, ε∞ and a light band's mass can be far off, and the polarons' values with them.", "The remaining notes are on the crystal's structure and ground state.", "In r²SCAN+rVV10, a gap as narrow as this crystal's is often half the real one, or less."]}, "run_times": {"this_property": ["r²SCAN+rVV10 finite-difference Γ-point phonons with their ground state (9 atoms, 288 k-points): 5.2 min on 16 vCPUs (Intel Xeon).", "r²SCAN DFPT permittivity and Born charges with their ground state (9 atoms, 288 k-points, further k-points of its own for the field's response): 3.0 min on 16 vCPUs (Intel Xeon).", "r²SCAN+rVV10 single point with band energies, 9 runs (9 atoms, 192 k-points): from 4 s (bands at 1 k-point) to 8 s (bands at 15 k-points) on 16 vCPUs, summing to 45 s.", "r²SCAN+rVV10 single point with band energies, 6 runs (9 atoms, 192 k-points, bands at 15 k-points): 11 to 51 s each on 4 vCPUs (Intel Xeon), summing to 2.6 min.", "Together these used 2.6 vCPU-hours."]}}